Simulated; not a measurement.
{"formula": "Ag6RhBr12", "space_group": "R-3", "property": "Bader charges", "method": {"name": "r²SCAN+rVV10, with Bader's analysis of the density", "program": "our DFT code", "known_error": "In our tests on over 100 crystals, our DFT code's and VASP's mean charges of an element differed by 0.01 e in the median, and by about 0.3 e at most, in perchlorates, where our DFT code's match a calculation with all the electrons."}, "notes": ["A Bader charge is not an oxidation state: in a salt it's usually smaller, and in an alloy it also counts how the atoms share the space.", "Our own script averages the atoms' charges, and gives any maximum of the density on a bond between two like atoms of a non-metal or metalloid to those atoms.", "Electrons between the atoms, as in an electride, count as an atom's unless the density has a maximum there."], "caution": "The crystal's structure or ground state is in some doubt; see the notes after the results.", "structure": {"cell": {"a": 11.65, "c": 12.681}, "sites": [["Ag", "18f", 0.0328, 0.2676, 0.6526], ["Rh", "3a", 0, 0, 0], ["Br", "18f", 0.0156, 0.1966, 0.3803], ["Br", "18f", 0.0224, 0.1834, 0.8866]], "relaxed_in": "r²SCAN+rVV10", "starting_structure": "a calculated one from the Alexandria database"}, "values": {"mean_charges_e": {"Ag": 0.6, "Rh": 0.74, "Br": -0.36}, "mean_basin_volumes_Å3": {"Ag": 19.7, "Rh": 14.4, "Br": 30.4}}, "ground_state": {"method": "r²SCAN+rVV10", "program": "our DFT code", "energy_above_hull_meV_per_atom": 32, "magnetic_order": "none"}, "notes_on_the_results": {"notes": ["The remaining notes are on the crystal's structure and ground state.", "The crystal's relaxation moved far from the starting structure.", "The crystal's strongest bonds, judged by their lengths, formed layers before its relaxation, and now form a three-dimensional network.", "By the formula's charges, there are holes on its Ag or its anions, which r²SCAN+rVV10 may spread too far. So the real crystal may have moments or a gap, as most other salts with such holes do in our calculations."]}, "run_times": {"this_property": ["Our DFT code, r²SCAN+rVV10 single point with Bader charges (19 atoms, 196 k-points): 49 s on 16 vCPUs (Intel Xeon)."]}}